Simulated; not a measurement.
{"formula": "LaC6N9", "space_group": "Cmcm", "property": "Raman spectrum", "method": {"name": "harmonic modes at Γ, from force constants, Born charges and Raman tensors by perturbation theory in r²SCAN, with Placzek's formula for a powder's areas at 532 nm and 300 K, off resonance", "program": "The DFT code, with our own scripts for the modes, their symmetries and their areas", "known_error": "In our tests on 40 insulators, half of 110 measured Raman lines were met within 1.4%, and nine in ten within 7%; the line of largest area was the one that is measured strongest in 8 of 10 crystals (whose spectra we took from memory), and no efficiency was set against a measured one."}, "notes": ["Strongest means of largest area. Widths aren't calculated, and a narrow line may stand taller.", "Only a few kinds of bond are examined in naming a mode's motion, so it may also stretch others.", "The remaining notes are on the crystal's structure and ground state.", "The gap in r²SCAN is typically 20 to 30% too narrow, by our tests."], "caution": "Some of these results are doubtful; see the notes after them.", "structure": {"cell": {"a": 7.965, "b": 11.714, "c": 10.372}, "sites": [["La", "4c", 0, 0.2131, 0.25], ["C", "8g", 0.1408, 0.9137, 0.25], ["C", "16h", 0.1418, 0.3556, 0.5497], ["N", "4c", 0, 0.9696, 0.25], ["N", "8f", 0, 0.3412, 0.0098], ["N", "8g", 0.2284, 0.3692, 0.25], ["N", "16h", 0.225, 0.1349, 0.0949]], "relaxed_in": "r²SCAN", "starting_structure": "a calculated one from the Materials Project"}, "values": {"lines_allowed_by_symmetry": 48, "strongest_line_cm-1": 2298, "strongest_line_percent_of_area": 17, "strongest_line_efficiency_1e-9_per_cm_per_sr": 320, "total_efficiency_1e-9_per_cm_per_sr": 1800, "lines": [{"frequency_cm-1": 48, "symmetry": "Ag", "area_percent_of_strongest": null, "kinetic_energy_and_motion": "La 64%, N 26%"}, {"frequency_cm-1": 79, "symmetry": "B1g", "area_percent_of_strongest": 6, "kinetic_energy_and_motion": "La 44%, N 37%, C 19%"}, {"frequency_cm-1": 82, "symmetry": "B1g", "area_percent_of_strongest": 10, "kinetic_energy_and_motion": "N 64%, C 26%; shifts C₂N₃ groups"}, {"frequency_cm-1": 85, "symmetry": "B2g", "area_percent_of_strongest": 19, "kinetic_energy_and_motion": "N 73%, C 27%; shifts C₂N₃ groups"}, {"frequency_cm-1": 86, "symmetry": "B3g", "area_percent_of_strongest": "<1", "kinetic_energy_and_motion": "La 49%, N 35%, C 16%"}, {"frequency_cm-1": 94, "symmetry": "B3g", "area_percent_of_strongest": 3, "kinetic_energy_and_motion": "N 64%, C 35%; shifts C₂N₃ groups"}, {"frequency_cm-1": 114, "symmetry": "Ag", "area_percent_of_strongest": 1, "kinetic_energy_and_motion": "N 72%, C 28%; shifts C₂N₃ groups"}, {"frequency_cm-1": 117, "symmetry": "B3g", "area_percent_of_strongest": "<1", "kinetic_energy_and_motion": "N 75%; turns C₂N₃ groups"}, {"frequency_cm-1": 135, "symmetry": "B1g", "area_percent_of_strongest": 8, "kinetic_energy_and_motion": "N 60%, La 22%, C 18%"}, {"frequency_cm-1": 136, "symmetry": "B2g", "area_percent_of_strongest": 38, "kinetic_energy_and_motion": "N 81%, C 19%; turns C₂N₃ groups"}, {"frequency_cm-1": 136, "symmetry": "B3g", "area_percent_of_strongest": 11, "kinetic_energy_and_motion": "N 65%, C 34%; shifts C₂N₃ groups"}, {"frequency_cm-1": 147, "symmetry": "Ag", "area_percent_of_strongest": 87, "kinetic_energy_and_motion": "N 59%, C 38%; shifts C₂N₃ groups"}, {"frequency_cm-1": 174, "symmetry": "B2g", "area_percent_of_strongest": 25, "kinetic_energy_and_motion": "N 82%, C 18%; turns C₂N₃ groups"}, {"frequency_cm-1": 178, "symmetry": "B1g", "area_percent_of_strongest": 37, "kinetic_energy_and_motion": "N 82%, C 17%; turns C₂N₃ groups"}, {"frequency_cm-1": 184, "symmetry": "Ag", "area_percent_of_strongest": 5, "kinetic_energy_and_motion": "N 45%, La 31%, C 24%; shifts C₂N₃ groups"}, {"frequency_cm-1": 198, "symmetry": "B3g", "area_percent_of_strongest": 2, "kinetic_energy_and_motion": "N 92%; bends C₂N₃ groups"}, {"frequency_cm-1": 198, "symmetry": "Ag", "area_percent_of_strongest": 66, "kinetic_energy_and_motion": "N 87%; bends C₂N₃ groups"}, {"frequency_cm-1": 203, "symmetry": "B3g", "area_percent_of_strongest": 1, "kinetic_energy_and_motion": "N 85%; turns C₂N₃ groups"}, {"frequency_cm-1": 211, "symmetry": "Ag", "area_percent_of_strongest": 34, "kinetic_energy_and_motion": "N 95%; bends C₂N₃ groups"}, {"frequency_cm-1": 221, "symmetry": "B1g", "area_percent_of_strongest": 9, "kinetic_energy_and_motion": "N 74%, C 24%; turns C₂N₃ groups"}, {"frequency_cm-1": 223, "symmetry": "B2g", "area_percent_of_strongest": 15, "kinetic_energy_and_motion": "N 73%, C 27%; turns C₂N₃ groups"}, {"frequency_cm-1": 225, "symmetry": "B3g", "area_percent_of_strongest": 1, "kinetic_energy_and_motion": "N 58%, La 33%"}, {"frequency_cm-1": 231, "symmetry": "Ag", "area_percent_of_strongest": 5, "kinetic_energy_and_motion": "N 83%, C 16%"}, {"frequency_cm-1": 243, "symmetry": "B1g", "area_percent_of_strongest": 1, "kinetic_energy_and_motion": "N 58%, La 22%, C 19%; stretches La–N"}, {"frequency_cm-1": 515, "symmetry": "B2g", "area_percent_of_strongest": "<1", "kinetic_energy_and_motion": "C 81%, N 19%; bends C₂N₃ groups"}, {"frequency_cm-1": 516, "symmetry": "B1g", "area_percent_of_strongest": "<1", "kinetic_energy_and_motion": "C 81%, N 19%; bends C₂N₃ groups"}, {"frequency_cm-1": 521, "symmetry": "B1g", "area_percent_of_strongest": "<1", "kinetic_energy_and_motion": "C 80%, N 20%; bends C₂N₃ groups"}, {"frequency_cm-1": 533, "symmetry": "B2g", "area_percent_of_strongest": "<1", "kinetic_energy_and_motion": "C 80%, N 20%; bends C₂N₃ groups"}, {"frequency_cm-1": 541, "symmetry": "B3g", "area_percent_of_strongest": "<1", "kinetic_energy_and_motion": "C 60%, N 40%; bends C₂N₃ groups"}, {"frequency_cm-1": 543, "symmetry": "B3g", "area_percent_of_strongest": "<1", "kinetic_energy_and_motion": "C 61%, N 39%; bends C₂N₃ groups"}, {"frequency_cm-1": 545, "symmetry": "Ag", "area_percent_of_strongest": "<1", "kinetic_energy_and_motion": "C 61%, N 39%; bends C₂N₃ groups"}, {"frequency_cm-1": 546, "symmetry": "B1g", "area_percent_of_strongest": "<1", "kinetic_energy_and_motion": "C 81%, N 19%; bends C₂N₃ groups"}, {"frequency_cm-1": 547, "symmetry": "B2g", "area_percent_of_strongest": "<1", "kinetic_energy_and_motion": "C 80%, N 20%; bends C₂N₃ groups"}, {"frequency_cm-1": 683, "symmetry": "B3g", "area_percent_of_strongest": "<1", "kinetic_energy_and_motion": "C 71%, N 29%; bends C₂N₃ groups"}, {"frequency_cm-1": 684, "symmetry": "Ag", "area_percent_of_strongest": 16, "kinetic_energy_and_motion": "C 71%, N 29%; bends C₂N₃ groups"}, {"frequency_cm-1": 694, "symmetry": "Ag", "area_percent_of_strongest": 11, "kinetic_energy_and_motion": "C 72%, N 28%; bends C₂N₃ groups"}, {"frequency_cm-1": 973, "symmetry": "B3g", "area_percent_of_strongest": "<1", "kinetic_energy_and_motion": "N 83%, C 17%; stretches C–N symmetrically"}, {"frequency_cm-1": 977, "symmetry": "Ag", "area_percent_of_strongest": 2, "kinetic_energy_and_motion": "N 84%, C 16%; stretches C–N symmetrically"}, {"frequency_cm-1": 994, "symmetry": "Ag", "area_percent_of_strongest": 2, "kinetic_energy_and_motion": "N 84%, C 15%; stretches C–N symmetrically"}, {"frequency_cm-1": 1385, "symmetry": "B1g", "area_percent_of_strongest": "<1", "kinetic_energy_and_motion": "N 98%; stretches C–N antisymmetrically"}, {"frequency_cm-1": 1391, "symmetry": "B2g", "area_percent_of_strongest": "<1", "kinetic_energy_and_motion": "N 98%; stretches C–N antisymmetrically"}, {"frequency_cm-1": 1394, "symmetry": "B1g", "area_percent_of_strongest": "<1", "kinetic_energy_and_motion": "N 98%; stretches C–N antisymmetrically"}, {"frequency_cm-1": 2228, "symmetry": "B1g", "area_percent_of_strongest": 14, "kinetic_energy_and_motion": "C 65%, N 35%; stretches C–N"}, {"frequency_cm-1": 2232, "symmetry": "B2g", "area_percent_of_strongest": 31, "kinetic_energy_and_motion": "C 65%, N 35%; stretches C–N"}, {"frequency_cm-1": 2252, "symmetry": "B1g", "area_percent_of_strongest": 5, "kinetic_energy_and_motion": "C 65%, N 35%; stretches C–N"}, {"frequency_cm-1": 2297, "symmetry": "B3g", "area_percent_of_strongest": "<1", "kinetic_energy_and_motion": "C 66%, N 34%; stretches C–N"}, {"frequency_cm-1": 2298, "symmetry": "Ag", "area_percent_of_strongest": 100, "kinetic_energy_and_motion": "C 66%, N 34%; stretches C–N"}, {"frequency_cm-1": 2306, "symmetry": "Ag", "area_percent_of_strongest": 8, "kinetic_energy_and_motion": "C 66%, N 34%; stretches C–N"}], "optical_modes_by_where_symmetry_allows_them": {"Raman": "14Ag + 13B1g + 9B2g + 12B3g", "infrared": "11B1u + 13B2u + 12B3u", "neither Raman nor infrared": "9Au"}, "mean_electronic_permittivity": 2.98}, "ground_state": {"method": "r²SCAN", "program": "dft", "energy_above_hull_meV_per_atom": 279, "magnetic_order": "none"}, "notes_on_the_results": {"notes": ["Its lines under 50 cm⁻¹ aren't counted among the strongest, in the shares or in the efficiencies. They lie close to the laser's own line, and their areas go nearly as the inverse square of an unsure frequency. As calculated, and in percent of the strongest line above 50 cm⁻¹, the area is 2 at 48 cm⁻¹.", "The line at 147 cm⁻¹ is 87% as strong as the strongest, so a small error could make them change places.", "In the vibration at 2298 cm⁻¹, with the largest move of an atom taken as 0.1 Å, the first-order changes of length include −0.11 to +0.17 Å for C–N (1.17 to 1.30 Å long, and changing most at 1.17) and −0.06 to +0.01 Å for La–N (2.58 to 2.91 Å long, and changing most at 2.58).", "For the three strongest lines above 50 cm⁻¹, the sites with at least 15% of the kinetic energy are: C2 (60%) and N4 (29%) in the Ag line at 2298 cm⁻¹; C2 (33%), N2 (31%) and N4 (17%) in the Ag line at 147 cm⁻¹; N3 (44%), N4 (22%) and N1 (19%) in the Ag line at 198 cm⁻¹. An element's sites are numbered in the structure's order.", "A separate calculation of its harmonic spectrum, by frozen waves, found no imaginary mode at its own wavevectors."]}, "run_times": {"this_property": ["r²SCAN DFPT Γ-point phonons, permittivity and Born charges with their ground state (32 atoms, 24 k-points, further k-points of its own for the field's response): 65 s on 16 vCPUs (AMD EPYC).", "r²SCAN DFPT Raman tensors and χ⁽²⁾ with their ground state (32 atoms, 18 k-points, further k-points of its own for the field's response): 2.4 min on 16 vCPUs (Intel Xeon).", "Together these used 55 vCPU-minutes."]}}